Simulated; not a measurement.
{"formula": "Zn2Ti3O8", "space_group": "P4_332", "property": "point defect", "of": {"defect": "V on Zn's site"}, "method": {"name": "HSE06 supercell at one k-point, with the atoms held where r²SCAN left them after a search in PBEsol, and corrected for its size", "program": "VASP 6.6.1, with our DFT code for the band gap and the permittivities, and pydefect 0.10.1 for the correction", "known_error": "Twelve levels of V to Ni in five semiconductors, none an oxide or halide, lay 0.2 eV too near the valence band on average and up to 0.75."}, "notes": ["Where V has a partly filled d or f shell, its levels are less sure, since its structures and spins come from semilocal functionals, and a hybrid too can misplace such a shell.", "Only the nearest neighbours are listed, so longer bonds may be left out.", "The remaining notes are on the crystal's structure and ground state.", "In a wide-gap oxide of Ti, V, Nb, Ta, Mo or W, the gap in r²SCAN is typically 0 to 15% below the measured edge of absorption, by our tests."], "caution": "Some of these results are doubtful; see the notes after them.", "values": {"host_band_gap_eV": 4.42, "stable_charges": [3, 2, 1, 0], "further_charges_may_be_stable": true, "transition_levels": [{"charges": "+3/+2", "above_valence_band_eV": 2.43, "below_conduction_band_eV": 1.99}, {"charges": "+2/+1", "above_valence_band_eV": 2.53, "below_conduction_band_eV": 1.89}, {"charges": "+1/0", "above_valence_band_eV": null, "below_conduction_band_eV": null}]}, "structure": {"cell": {"a": 8.375}, "sites": [["Zn", "8c", 0.2565, 0.2565, 0.2565], ["Ti", "12d", 0.125, 0.3628, 0.8872], ["O", "8c", 0.3916, 0.3916, 0.3916], ["O", "24e", 0.1071, 0.1397, 0.3911]], "relaxed_in": "r²SCAN", "starting_structure": "a calculated one from the Open Quantum Materials Database"}, "ground_state": {"method": "r²SCAN", "program": "our DFT code", "energy_above_hull_meV_per_atom": 0, "magnetic_order": "none"}, "notes_on_the_results": {"notes": ["Charges from +3 to +1 were calculated, in a supercell of 104 atoms whose images lie 11.8 Å apart. There, at one mean-value k-point, away from Γ, VASP relaxed 14 defect structures with PBEsol, and then, with r²SCAN, the best at each charge that the defect held. A relaxation stops, often at its first step in the second functional, once it is predicted to gain under 4 meV more in the first or 8 meV in the second, and that gain is counted. One that runs out of steps may have up to 50 meV left. The size correction (after Kumagai and Oba) uses a static permittivity of 23.", "VASP then ran HSE06 on three of the defect's structures and on the perfect cell, with the atoms held. Those are the states that were stable in r²SCAN or might become so, with any other spin that lay lowest in PBEsol but that neither of the two could hold, and the hybrid hasn't tested any other charge. The valence-band top is the perfect cell's highest level, moved by r²SCAN's step from its k-point to the true top, and the gap of 4.4 eV is HSE06's by our DFT code.", "As the Fermi level rises through the gap, the defect's charge goes from +3 to +2, then +1, then 0. (+3/+2) lies 2.43 eV above the valence-band top and 1.99 eV below the conduction-band bottom. (+2/+1) lies 2.53 eV above the valence-band top and 1.89 eV below the conduction-band bottom. (+1/0) isn't settled: at a charge of 0, a further electron may well be held like the one before it, but this method can't show by how much. It isn't known whether the defect can turn negative.", "Counting from the valence-band top, the study from r²SCAN's energies, in the same gap, has (+3/+2) at 2.82 eV; (+2/+1) at 2.83 eV; (+1/0) not settled.", "At a charge of +3, it has 4 O at 1.73 Å, where Zn had 4 O at 1.95 Å. At a charge of +2, with one unpaired electron and 92% of the atoms' spin on one V, it has 4 O at 1.81 Å, where Zn had 4 O at 1.95 Å. At a charge of +1, with two unpaired electrons and 94% of the atoms' spin on one V, it has 4 O at 1.89 Å, where Zn had 4 O at 1.95 Å.", "At a charge of +3, HSE06 leaves a force of 1.0 eV/Å, net of any in the perfect cell, on an atom, so that state might gain up to some tenths of an eV by relaxing.", "The charge +2 is stable by only 0.05 eV, which is within this method's error, so it may not be stable at all. In such a compound of Ti, HSE06's gap may be too wide as well as too narrow, and the levels' depths err with it.", "The remaining notes are on the crystal's structure and ground state.", "Learned potentials relaxed some other structures of this formula and put them higher, and DFT didn't calculate them, so one may still be lower."]}, "run_times": {"this_property": ["Our DFT code, r²SCAN single point (52 atoms, 3×3×3 k-mesh): 46 s on 4 vCPUs (Intel Xeon Platinum 8259CL).", "Our DFT code, HSE06 single point with band energies (52 atoms, 3×3×3 k-mesh, bands at 1 k-point): 3.3 min on 32 vCPUs (AMD EPYC).", "Our DFT code, r²SCAN single point with band energies (52 atoms, 32 k-points, bands at 4 k-points): 13 s on 16 vCPUs (AMD EPYC).", "Our DFT code, r²SCAN DFPT Γ-point phonons, permittivity and Born charges with their ground state (52 atoms, 3×3×3 k-mesh, further k-points of its own for the field's response): 6.8 min on 4 vCPUs (AMD EPYC 9R45).", "pydefect, finite-size charge corrections, 20 runs: 2 to 3 s each on 4 vCPUs (AMD EPYC), summing to 47 s.", "Its runs, timed or not, include those on the perfect crystal, and the semilocal search for the defect's structures."]}}